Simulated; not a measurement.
{"formula": "GeSb4S7", "space_group": "P2_1/m", "property": "surface energy and band edges", "of": {"face": "(1 0 3)", "termination": "S, with S at 0.10 Å, half a plane of Ge2S2 at 1.17 Å, Sb at 1.34 Å, Sb at 1.45 Å, S at 1.76 Å, Sb at 1.91 Å and S at 2.49 Å beneath it as cut"}, "method": {"name": "r²SCAN+rVV10 on a slab, with HSE06 for the band edges that are marked so", "program": "dft", "known_error": "In our tests on ten faces, ionisation energies were on average 0.4 eV off in HSE06 and 0.8 in r²SCAN, and up to 1.1 and 1.7 too low (MgO), and seven faces' affinities 0.3 and 0.4 eV off on average, and up to 0.9 and 1.2; the surface energy is untested."}, "notes": ["Layers, chains or molecules can stay where the learned potential left them, with forces under the limit, so the outer atoms' moves are unsure.", "The cut isn't flat, but goes round some atoms.", "The cut breaks only long contacts, 1.3 Sb–S (3.19 Å) per nm², for the two new faces together.", "The slab is bare and stoichiometric. A learned potential (PET-OMat) chose its cut and starting positions, from which r²SCAN+rVV10 relaxed it, with its middle held. A reconstruction may have been missed.", "The values leave out spin–orbit coupling.", "The remaining notes are on the crystal's structure and ground state.", "The gap in r²SCAN+rVV10 is typically 20 to 30% too narrow, by our tests."], "caution": "The crystal's structure or ground state is in some doubt; see the notes after the results.", "values": {"surface_energy_J_per_m2": 0.25, "ionisation_energy_eV": 5.6, "electron_affinity_eV": 4.36, "ionisation_energy_hse06_eV": 5.82, "electron_affinity_hse06_eV": 4.2, "gap_at_face_eV": 1.24, "tensile_surface_stress_averaged_over_directions_N_per_m": 0.1, "outer_atoms_move_out_from_slab_middle_A": {"S": -0.2}}, "structure": {"cell": {"a": 11.343, "b": 3.814, "c": 13.97, "beta": 104.97}, "sites": [["Ge", "2e", 0.1377, 0.25, 0.2924], ["Sb", "2e", 0.4245, 0.25, 0.8759], ["Sb", "2e", 0.555, 0.25, 0.613], ["Sb", "2e", 0.8378, 0.25, 0.0272], ["Sb", "2e", 0.8479, 0.25, 0.4515], ["S", "2e", 0.0099, 0.25, 0.6088], ["S", "2e", 0.026, 0.25, 0.8923], ["S", "2e", 0.261, 0.25, 0.4617], ["S", "2e", 0.3926, 0.25, 0.0434], ["S", "2e", 0.5409, 0.25, 0.3172], ["S", "2e", 0.7386, 0.25, 0.7524], ["S", "2e", 0.7467, 0.25, 0.1744]], "relaxed_in": "r²SCAN+rVV10", "starting_structure": "a guess, made by putting other elements into another crystal's structure, and relaxing or resizing it with learned potentials", "slab": {"atoms": 120, "thickness_A": 19.1, "surface_cell": {"a": 3.81, "b": 39.98, "gamma": 90.0}}}, "ground_state": {"method": "r²SCAN+rVV10", "program": "dft", "energy_above_hull_meV_per_atom": 25, "magnetic_order": "none"}, "notes_on_the_results": {"notes": ["The remaining notes are on the crystal's structure and ground state.", "Learned potentials relaxed some other structures of this formula and put them higher, and DFT didn't calculate them, so one may still be lower."]}, "run_times": {"this_property": ["The learned potential PET-OMat, first guess at the structure, which DFT may not use (24 atoms): 10 s on 4 vCPUs (AMD EPYC).", "The learned potential PET-OMat, screening and relaxations of candidate slabs, 3 runs (at most 128 atoms): from 2.1 min (1 face) to 8.4 min (13 faces) on 16 vCPUs (AMD EPYC), summing to 13 min.", "r²SCAN+rVV10 single point, 12 runs: from 6 s (24 atoms, 24 k-points) to 2.7 min (120 atoms, 6 k-points, cell with vacuum) on 16 vCPUs, summing to 7.6 min.", "r²SCAN+rVV10 single point (24 atoms, 8 k-points, cell with vacuum): 19 s on 4 vCPUs (AMD EPYC).", "r²SCAN+rVV10 relaxation in a fixed cell, 6 runs (cell with vacuum): from 21 s (48 atoms, 5 k-points, 8 steps) to 3.3 min (72 atoms, 5 k-points, 10 steps) on 16 vCPUs, summing to 7.7 min.", "r²SCAN+rVV10 single point with band energies, 4 runs: from 6 s (24 atoms, 30 k-points, bands at 1 k-point) to 5.4 min (120 atoms, 6 k-points, bands at 15 k-points, cell with vacuum) on 16 vCPUs, summing to 7.6 min.", "r²SCAN+rVV10 single point with band energies (24 atoms, 18 k-points, bands at 1 k-point): 28 s on 4 vCPUs (Intel Xeon).", "HSE06 single point with band energies (24 atoms, 30 k-points, bands at 4 k-points): 39 s on 32 vCPUs (AMD EPYC).", "HSE06 single point, 3 runs (cell with vacuum): from 59 s (48 atoms, 4 k-points) to 13 min (72 atoms, 4 k-points) on 16 vCPUs, summing to 15 min.", "Together these used 14 vCPU-hours.", "These runs were for 3 cuts of its faces together."]}}